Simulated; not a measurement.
{"formula": "Be2SnGeAs4", "space_group": "I-4", "property": "phonon spectrum", "method": {"name": "harmonic phonons by finite displacements in r²SCAN", "program": "The DFT code for the forces and phonopy 4.13 for the dynamical matrices, with our own scripts for the force constants, their interpolation and the sums", "known_error": "In our tests of r²SCAN on insulators without moments, the highest optical frequency at Γ, without any longitudinal shift, was typically 1.3% from the measured one (91 crystals) and the entropy at 298 K 1.2% (62), with nine in ten within about 6 and 4%, but one soft polar mode was 30% too low. Those tests had phonopy's usual interpolation, and not this one, which hasn't been tested against measurement. It's least sure for the softest sound waves, which it can make too stiff or too soft, and so for the displacements, above all in layers, chains or molecules."}, "notes": ["The force constants are from frozen waves at 4 distinct wavevectors, on a superlattice that is at least 11 Å across.", "The LO–TO splitting is from Born charges and ε∞ found by perturbation theory with r²SCAN.", "The optical frequencies at Γ are without the shift of the longitudinal modes.", "The sums over the modes are given whether or not the crystal survives to each temperature, and leave out anharmonicity and thermal expansion.", "An instability between the calculated wavevectors could be missed, as could a weak one to a uniform strain.", "The Debye temperature is that of a Debye spectrum with the same mean frequency, and can lie far from the usual one, which rests on the sound waves.", "Wavevectors q are in the reciprocal axes of the conventional cell.", "The values leave out spin–orbit coupling.", "The remaining notes are on the crystal's structure and ground state.", "With spin–orbit coupling a gap in r²SCAN is usually too narrow, so it needn't be nearer the real one than the gap without."], "structure": {"cell": {"a": 5.509, "c": 11.079}, "sites": [["Be", "2a", 0, 0, 0], ["Be", "2c", 0, 0.5, 0.25], ["Sn", "2b", 0, 0, 0.5], ["Ge", "2d", 0, 0.5, 0.75], ["As", "8g", 0.21, 0.2363, 0.1298]], "relaxed_in": "r²SCAN", "starting_structure": "a calculated one from the Open Quantum Materials Database"}, "values": {"has_imaginary_modes": false, "highest_frequency_cm-1": 546, "optical_frequencies_at_gamma_cm-1": [93, 93, 122, 142, 145, 145, 187, 197, 219, 236, 236, 244, 256, 258, 258, 455, 455, 496, 496, 507, 540], "highest_longitudinal_frequency_at_gamma_cm-1": 546, "frequencies_at_zone_boundary_cm-1": {"q = (1/2, 1/2, 0)": [66, 68, 69, 76, 94, 94, 130, 133, 172, 174, 210, 219, 238, 239, 243, 261, 261, 264, 467, 478, 485, 496, 510, 543], "q = (0, 0, 1)": [69, 69, 84, 84, 91, 109, 120, 120, 150, 151, 212, 225, 239, 239, 243, 258, 265, 265, 462, 462, 503, 503, 512, 545], "q = (1/2, 0, 1/2)": [73, 83, 91, 100, 108, 114, 140, 145, 148, 166, 192, 193, 229, 244, 247, 250, 266, 268, 462, 470, 480, 490, 499, 522]}, "dispersion_cm-1": {"(ζ, 0, 0)": {"ζ = 0": [0, 0, 0, 93, 93, 122, 142, 145, 146, 187, 197, 219, 236, 237, 244, 256, 258, 262, 455, 458, 496, 504, 507, 540], "ζ = 1/4*": [47, 49, 69, 97, 103, 114, 128, 146, 153, 185, 195, 207, 232, 242, 244, 250, 263, 265, 458, 462, 493, 495, 503, 531], "ζ = 1/2*": [74, 79, 86, 97, 115, 126, 128, 143, 150, 175, 184, 194, 230, 245, 248, 250, 266, 268, 462, 470, 481, 490, 500, 523], "ζ = 3/4*": [76, 78, 84, 97, 97, 115, 122, 128, 156, 159, 197, 208, 235, 245, 246, 253, 266, 267, 463, 467, 494, 498, 502, 534], "ζ = 1": [69, 69, 84, 84, 91, 109, 120, 120, 150, 151, 212, 225, 239, 239, 243, 258, 265, 265, 462, 462, 503, 503, 512, 545]}, "(ζ, ζ, 0)": {"ζ = 0": [0, 0, 0, 93, 93, 122, 142, 145, 146, 187, 197, 219, 236, 237, 244, 256, 258, 262, 455, 458, 496, 504, 507, 540], "ζ = 1/8*": [29, 35, 54, 92, 102, 116, 129, 147, 152, 188, 197, 212, 236, 237, 245, 253, 259, 266, 457, 460, 496, 501, 503, 535], "ζ = 1/4*": [53, 66, 86, 91, 102, 111, 118, 139, 153, 194, 200, 202, 236, 237, 246, 253, 261, 268, 461, 466, 494, 496, 498, 532], "ζ = 3/8*": [66, 73, 80, 88, 92, 100, 115, 146, 154, 187, 206, 212, 237, 239, 245, 256, 262, 266, 465, 474, 489, 496, 503, 538], "ζ = 1/2": [66, 68, 69, 76, 94, 94, 130, 133, 172, 174, 210, 219, 238, 239, 243, 261, 261, 264, 467, 478, 485, 496, 510, 543]}, "(0, 0, ζ)": {"ζ = 0": [0, 0, 0, 93, 93, 124, 144, 145, 145, 187, 197, 219, 236, 236, 244, 258, 258, 259, 455, 455, 496, 496, 512, 546], "ζ = 1/4*": [24, 24, 37, 92, 92, 121, 139, 141, 141, 192, 201, 213, 236, 236, 245, 258, 259, 259, 457, 457, 497, 497, 511, 546], "ζ = 1/2*": [46, 46, 71, 89, 89, 113, 129, 133, 133, 194, 202, 212, 238, 238, 246, 258, 262, 262, 459, 459, 499, 499, 511, 545], "ζ = 3/4*": [63, 63, 85, 85, 89, 111, 124, 124, 129, 175, 209, 221, 239, 239, 244, 258, 264, 264, 462, 462, 502, 502, 511, 545], "ζ = 1": [69, 69, 84, 84, 91, 109, 120, 120, 150, 151, 212, 225, 239, 239, 243, 258, 265, 265, 462, 462, 503, 503, 512, 545]}}, "density_of_states": {"bin_width_cm-1": 40, "percent_of_modes": [0, 9, 16, 11, 10, 9, 20, 0, 0, 0, 0, 8, 12, 4]}, "mean_frequency_cm-1": 249, "mean_frequency_by_element_cm-1": {"Be": 469, "Sn": 145, "Ge": 193, "As": 179}, "debye_temperature_of_the_mean_frequency_K": 478, "widest_gap_cm-1": 187, "branch_groups": [{"branches": 18, "range_cm-1": [0, 268], "kinetic_energy_percent": {"As": 65, "Ge": 17, "Sn": 17}}, {"branches": 5, "range_cm-1": [455, 512], "kinetic_energy_percent": {"Be": 94}}, {"branches": 1, "range_cm-1": [522, 546], "kinetic_energy_percent": {"Be": 93}}], "zero_point_energy_meV_per_atom": 46.3, "vibrational_free_energy_meV_per_atom": {"50 K": 46, "100 K": 43, "200 K": 28, "298 K": 5, "600 K": -109, "1000 K": -316}, "vibrational_entropy_J_per_K_mol_atoms": {"50 K": 2.6, "100 K": 8.5, "200 K": 19.3, "298 K": 27.3, "600 K": 43.4, "1000 K": 55.8}, "isochoric_heat_capacity_J_per_K_mol_atoms": {"50 K": 5.4, "100 K": 12.0, "200 K": 18.8, "298 K": 21.5, "600 K": 24.0, "1000 K": 24.6}, "isochoric_specific_heat_at_298_K_J_per_g_K": 0.339, "mean_on_site_force_constant_N_per_m": {"Be": 121, "Sn": 189, "Ge": 188, "As": 173}, "rms_displacement_along_one_axis_at_298_K_Å": {"Be": 0.095, "Sn": 0.083, "Ge": 0.081, "As": 0.081}, "rms_displacement_along_one_axis_at_0_K_Å": {"Be": 0.068, "Sn": 0.036, "Ge": 0.04, "As": 0.04}, "rms_displacement_by_axis_at_298_K_Å": {"Be": {"c": 0.093, "perpendicular to c": 0.095}, "Sn": {"c": 0.083, "perpendicular to c": 0.083}, "Ge": {"c": 0.08, "perpendicular to c": 0.081}, "As": {"c": 0.08, "perpendicular to c": 0.081}}}, "ground_state": {"method": "r²SCAN", "program": "dft", "energy_above_hull_meV_per_atom": 11, "magnetic_order": "none"}, "notes_on_the_results": {"notes": ["For the interpolation, each force constant, apart from the dipoles' part, which is summed by Ewald's method, is shared among its pair's periodic images, with weights that fall as the seventh power of their distance, and the shares are then adjusted to meet Born and Huang's conditions of rotational invariance and zero stress. That leaves the modes at the superlattice's own wavevectors as they were calculated.", "The zone's boundary is listed only where a wave doubles the cell. The softest mode there has 46% of its kinetic energy on As and 44% on Sn. Sn moves furthest.", "The dispersion's lines are in the reciprocal axes of the conventional cell, and run from Γ up to the wave that doubles the primitive cell. A point with * is interpolated, which is least sure for the lowest branches, and can make a real mode imaginary, or an imaginary one real. At ζ = 0 the longitudinal modes have their shift for that direction.", "The remaining notes are on the crystal's structure and ground state.", "At its size, the gap in r²SCAN is typically 20 to 40% too narrow, by our tests, and can be under half the real one."]}, "run_times": {"this_property": ["r²SCAN single point (8 atoms, 8×8×8 k-mesh): 20 s on 4 vCPUs (AMD EPYC).", "r²SCAN single point, 58 runs: from 16 s (8 atoms, 8×8×8 k-mesh) to 56 s (16 atoms, 256 k-points) on 16 vCPUs (AMD EPYC), summing to 33 min.", "r²SCAN DFPT permittivity and Born charges with their ground state (8 atoms, 128 k-points, 432-point k-mesh for the density and further k-points of its own for the field's response): 51 s on 16 vCPUs (AMD EPYC).", "phonopy, phonon spectrum and thermal properties from given force constants (8 atoms): 3 s on 4 vCPUs (AMD EPYC).", "phonopy, phonon spectrum and thermal properties from given force constants (8 atoms): 16 s on 1 vCPU (Intel Xeon).", "phonopy, phonon density of states from given force constants (8 atoms): 7 s on 1 vCPU (Intel Xeon).", "phonopy, phonon dispersion from given force constants (8 atoms): 1 s on 1 vCPU (Intel Xeon).", "Together these used 9.1 vCPU-hours."]}}